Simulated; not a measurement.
{"material": "MoNi₃ on GaN(000-1)", "family": "contacts to nitride semiconductors", "design": {"semiconductor": "GaN", "face": "(000-1)", "contact": "MoNi3"}, "name": "MoNi₃ on GaN(000-1)", "semiconductor": "GaN", "semiconductor_face": "(000-1)", "contact": "MoNi3", "contact_structure": "relaxed from COD 1522820", "contact_space_group": "Pmmn", "spin": "none, so any magnetic order is left out", "terminating_element": null, "segregated_element": null, "method": "Periodic cells of alternating semiconductor and contact, each with two interfaces and its own orientation of the contact, which takes the strain. The learned potential PET-MAD chose each cell's endings and arrangement. Our DFT code then relaxed all but the semiconductor's middle in r²SCAN (PAW, 480 eV). A barrier joins r²SCAN's Fermi level to the bulk's HSE06 band edges through the electrostatic potential in that middle, with spin–orbit coupling in the valence edge. It is the named face's, and the interface energy is the mean of that face's and the opposite one's. The interface energy is against the bulk semiconductor and the strained contact, whose strain energy is the learned potential's, at the chemical potentials given, which are in the middle of any range that is left free, and against the pure element for any added atoms. That with no reservoir has each cell at the potentials that favour it least, of those that the two crystals allow. A relaxation has settled once its forces are under 0.12 eV/Å and the next step promises under 0.03 eV, or once they are under 0.35 eV/Å and two steps have gained under 0.03 eV.", "check_against_measurements": {"summary": "This method failed its comparison with measurements on such contacts. Against published electron barriers of 13 contacts on GaN and AlN, it was 1.16 eV off (root mean square), though studies of n-type and p-type layers differ by more than that among themselves. Within one study, the difference between two contacts was 1.00 eV off, which is worse than the 0.42 eV of predicting none. AlGaN₂, BN, most compounds and interface energies are unchecked. That comparison came before the search was made to favour stoichiometric faces, and a rerun of most of its cases was still worse than predicting none. The calculated gaps of GaN and AlN are 3.15 and 5.61 eV, against a measured 3.43 (Liu et al., MRS Proceedings) and 6.02 (Physical Review B 82, 075208, 2010). So these values are this method's, and aren't known to be a real contact's.", "properties": {}}, "notes": ["with one cell, the barrier is that of the arrangement found, and another search could give a different one", "on this polar face the barrier is rough, as the potential's slope in the semiconductor's middle is followed in a straight line to the face", "every interface is clean and at 0 K; the search lets the outer 3 to 4 Å of each crystal mix, which for a reactive metal can take up most or all of the contact, as that may be only 11 Å thick", "the search is short and can miss the lowest arrangement, and the barriers have no image lowering or band bending", "the k-mesh is shifted to leave out the zone's centre, so states at a band's very edge aren't sampled; a negative barrier means that the Fermi level lies in the band, and its size is rough", "VASP supplied the band edges' small steps from the k-mesh to the true extrema, and the spin–orbit shift", "in choosing the cells, any more or less N than a stoichiometric face has was priced at whichever end of the semiconductor's range of chemical potentials favours it least", "the search could add or remove outer atoms, so the element that meets the contact needn't be the one that usually ends this face"], "electron_barrier_eV": 1.46, "hole_barrier_eV": 1.69, "hse06_band_gap_eV": 3.15, "interface_energy_J_per_m2": 2.09, "interface_energy_with_no_reservoir_J_per_m2": 2.12, "values_are": "means over the cells", "cells_without_a_result": 0, "barrier_standard_error_eV": 0.27, "barrier_standard_error_is": "from the 0.27 eV by which such a contact's cells usually scatter", "chemical_potentials_against_the_elements_eV": {"Ga": -0.65, "N": -0.65, "Mo": -0.11, "Ni": -0.04}, "cells": [{"contact_face": "(111)", "contact_strains_percent": [4.8, -5.5], "area_angstrom2": 35.2, "formula": "Ga36Mo10N36Ni34", "electron_barrier_eV": 1.46, "hole_barrier_eV": 1.69, "interface_energy_J_per_m2": 2.09, "rough_electron_barrier_at_the_opposite_face_eV": 0.93, "k_mesh": [6, 6, 1], "largest_force_eV_per_angstrom": 0.107, "relaxation_settled": true, "thickest_mixed_layer_angstrom": 0.0, "contact_atoms": 44, "contact_atoms_over_3.6_angstrom_from_the_semiconductors": 31, "structure_from_the_learned_potential": {"lattice_angstrom": [[6.377, 0.0, 0.0], [3.188, 5.523, 0.0], [1.754, 0.128, 38.079]], "species": ["Ni", "Ni", "Mo", "Ni", "Ni", "Mo", "Ni", "Ni", "Ni", "Ni", "Ni", "Ga", "Ga", "Ga", "Ga", "N", "N", "N", "N", "Ga", "Ga", "Ga", "Ga", "N", "N", "N", "N", "Ga", "Ga", "Ga", "Ga", "N", "N", "N", "N", "Ga", "Ga", "Ga", "Ga", "N", "N", "N", "N", "Ga", "Ga", "Ga", "Ga", "N", "N", "N", "N", "Ga", "Ga", "Ga", "Ga", "N", "N", "N", "N", "Ga", "Ga", "Ga", "Ga", "N", "N", "N", "N", "Ga", "Ga", "Ga", "Ga", "N", "N", "N", "N", "Ga", "Ga", "Ga", "Ga", "N", "N", "N", "N", "Ni", "Ni", "Ni", "Mo", "Ni", "Ni", "Mo", "Ni", "Ni", "Ni", "Ni", "Mo", "Ni", "Ni", "Mo", "Ni", "Ni", "Ni", "Ni", "Mo", "Ni", "Ni", "Mo", "Ni", "Ni", "Ni", "Ni", "Mo", "Ni", "Ni", "Mo", "Ni", "Ni"], "cartesian_positions_angstrom": [[1.912, 1.106, -15.255], [4.956, 4.102, -15.083], [5.972, 1.669, -14.592], [2.68, 4.607, -14.396], [3.596, 2.181, -13.928], [6.769, 5.162, -13.721], [7.679, 2.766, -13.336], [1.262, 0.208, -13.077], [5.363, 3.403, -12.826], [5.206, 0.912, -12.432], [3.09, 3.879, -12.207], [6.327, 5.469, -10.891], [7.877, 2.726, -10.811], [4.782, 2.736, -10.621], [0.078, 0.036, -10.575], [4.754, 0.875, -10.085], [3.157, 3.66, -10.078], [6.366, 3.683, -10.03], [1.651, 0.944, -10.028], [6.381, 3.686, -8.09], [1.622, 0.93, -8.08], [4.771, 0.904, -8.09], [3.174, 3.672, -8.079], [0.007, -0.0, -7.486], [4.777, 2.752, -7.482], [7.967, 2.762, -7.452], [6.381, 5.516, -7.448], [0.003, 0.0, -5.51], [1.594, 2.762, -5.494], [3.191, -0.002, -5.493], [4.782, 2.759, -5.51], [4.787, 0.919, -4.878], [6.373, 3.678, -4.875], [1.593, 0.919, -4.876], [3.19, 3.682, -4.879], [4.783, 0.92, -2.917], [6.377, 3.682, -2.917], [1.594, 0.92, -2.917], [3.188, 3.682, -2.917], [0.0, 0.0, -2.277], [1.594, 2.761, -2.277], [3.188, 0.0, -2.277], [4.783, 2.761, -2.277], [0.0, 0.0, -0.32], [1.594, 2.761, -0.32], [3.188, 0.0, -0.32], [4.783, 2.761, -0.32], [4.783, 0.92, 0.32], [6.377, 3.682, 0.32], [1.594, 0.92, 0.32], [3.188, 3.682, 0.32], [4.783, 0.92, 2.277], [6.377, 3.682, 2.277], [1.594, 0.92, 2.277], [3.188, 3.682, 2.277], [0.0, 0.0, 2.917], [1.594, 2.761, 2.917], [3.188, 0.0, 2.917], [4.783, 2.761, 2.917], [-0.001, 0.002, 4.87], [1.596, 2.765, 4.864], [3.193, 0.004, 4.869], [4.779, 2.762, 4.867], [4.785, 0.925, 5.519], [6.375, 3.681, 5.498], [1.595, 0.925, 5.499], [3.186, 3.682, 5.514], [6.368, 3.675, 7.439], [1.592, 0.925, 7.443], [3.186, 3.687, 7.47], [4.796, 0.929, 7.481], [6.372, 5.512, 8.062], [3.206, 5.525, 8.097], [7.955, 2.764, 8.104], [4.783, 2.778, 8.12], [6.36, 5.525, 9.992], [7.952, 2.744, 10.06], [0.057, 0.006, 10.068], [4.756, 2.785, 10.094], [4.794, 0.923, 10.495], [3.157, 3.688, 10.655], [1.637, 0.926, 10.689], [6.353, 3.692, 10.793], [4.659, 0.47, 12.245], [2.648, 3.642, 12.453], [2.214, 0.961, 12.539], [6.515, 4.029, 12.805], [6.44, 1.566, 13.331], [4.308, 4.685, 13.713], [4.087, 2.151, 13.848], [8.343, 5.143, 14.341], [1.778, 2.692, 14.514], [2.811, 0.293, 14.901], [5.841, 3.232, 15.177], [0.475, 0.823, 15.645], [3.539, 3.763, 15.842], [4.526, 1.362, 16.238], [7.593, 4.29, 16.502], [2.238, 1.914, 16.888], [5.277, 4.865, 17.11], [6.262, 2.43, 17.575], [9.312, 5.364, 17.841], [3.944, 2.998, 18.25], [3.832, 0.426, 18.431], [7.999, 3.511, 18.894], [1.515, 0.934, 19.088], [5.706, 4.084, 19.501], [5.569, 1.503, 19.748], [3.373, 4.589, 20.204], [3.224, 2.012, 20.45], [7.424, 5.164, 20.84], [7.306, 2.58, 21.064], [1.914, 0.153, 21.504], [4.987, 3.093, 21.724], [5.995, 0.718, 22.125], [2.672, 3.679, 22.37]]}, "structure_relaxed_in_r2scan": {"lattice_angstrom": [[6.377, 0.0, 0.0], [3.188, 5.523, 0.0], [1.713, 0.16, 38.128]], "species": ["Ni", "Ni", "Mo", "Ni", "Ni", "Mo", "Ni", "Ni", "Ni", "Ni", "Ni", "Ga", "Ga", "Ga", "Ga", "N", "N", "N", "N", "Ga", "Ga", "Ga", "Ga", "N", "N", "N", "N", "Ga", "Ga", "Ga", "Ga", "N", "N", "N", "N", "Ga", "Ga", "Ga", "Ga", "N", "N", "N", "N", "Ga", "Ga", "Ga", "Ga", "N", "N", "N", "N", "Ga", "Ga", "Ga", "Ga", "N", "N", "N", "N", "Ga", "Ga", "Ga", "Ga", "N", "N", "N", "N", "Ga", "Ga", "Ga", "Ga", "N", "N", "N", "N", "Ga", "Ga", "Ga", "Ga", "N", "N", "N", "N", "Ni", "Ni", "Ni", "Mo", "Ni", "Ni", "Mo", "Ni", "Ni", "Ni", "Ni", "Mo", "Ni", "Ni", "Mo", "Ni", "Ni", "Ni", "Ni", "Mo", "Ni", "Ni", "Mo", "Ni", "Ni", "Ni", "Ni", "Mo", "Ni", "Ni", "Mo", "Ni", "Ni"], "cartesian_positions_angstrom": [[1.947, 1.095, -15.29], [4.962, 4.095, -15.098], [6.005, 1.684, -14.607], [2.688, 4.626, -14.418], [3.62, 2.202, -13.967], [6.773, 5.168, -13.728], [7.705, 2.764, -13.317], [1.268, 0.211, -13.113], [5.377, 3.397, -12.835], [5.237, 0.927, -12.475], [3.104, 3.894, -12.231], [6.319, 5.464, -10.915], [7.875, 2.734, -10.81], [4.774, 2.737, -10.638], [0.056, 0.039, -10.591], [4.739, 0.883, -10.076], [3.151, 3.662, -10.077], [6.363, 3.682, -10.025], [1.642, 0.943, -10.04], [6.375, 3.688, -8.096], [1.617, 0.931, -8.097], [4.763, 0.908, -8.1], [3.169, 3.674, -8.089], [0.002, 0.002, -7.487], [4.77, 2.756, -7.478], [7.965, 2.764, -7.451], [6.375, 5.519, -7.446], [0.002, 0.002, -5.515], [1.594, 2.764, -5.499], [3.19, 0.0, -5.497], [4.781, 2.761, -5.511], [4.787, 0.922, -4.877], [6.374, 3.681, -4.874], [1.594, 0.921, -4.874], [3.19, 3.686, -4.877], [4.783, 0.92, -2.917], [6.377, 3.682, -2.917], [1.594, 0.92, -2.917], [3.188, 3.682, -2.917], [0.0, 0.0, -2.277], [1.594, 2.761, -2.277], [3.188, 0.0, -2.277], [4.783, 2.761, -2.277], [0.0, 0.0, -0.32], [1.594, 2.761, -0.32], [3.188, 0.0, -0.32], [4.783, 2.761, -0.32], [4.783, 0.92, 0.32], [6.377, 3.682, 0.32], [1.594, 0.92, 0.32], [3.188, 3.682, 0.32], [4.783, 0.92, 2.277], [6.377, 3.682, 2.277], [1.594, 0.92, 2.277], [3.188, 3.682, 2.277], [0.0, 0.0, 2.917], [1.594, 2.761, 2.917], [3.188, 0.0, 2.917], [4.783, 2.761, 2.917], [0.005, 0.002, 4.871], [1.602, 2.765, 4.865], [3.2, 0.005, 4.87], [4.786, 2.762, 4.868], [4.793, 0.926, 5.515], [6.382, 3.682, 5.493], [1.603, 0.925, 5.495], [3.193, 3.683, 5.509], [6.376, 3.676, 7.437], [1.603, 0.925, 7.441], [3.194, 3.685, 7.465], [4.806, 0.93, 7.477], [6.386, 5.514, 8.058], [3.217, 5.524, 8.089], [7.963, 2.764, 8.094], [4.791, 2.779, 8.111], [6.38, 5.522, 9.995], [7.958, 2.747, 10.054], [0.075, -0.0, 10.059], [4.769, 2.786, 10.089], [4.821, 0.924, 10.501], [3.165, 3.686, 10.656], [1.652, 0.925, 10.673], [6.367, 3.696, 10.786], [4.678, 0.484, 12.246], [2.65, 3.61, 12.457], [2.166, 0.926, 12.529], [6.503, 4.035, 12.814], [6.423, 1.544, 13.4], [4.301, 4.641, 13.745], [4.058, 2.094, 13.872], [8.336, 5.133, 14.341], [1.764, 2.694, 14.545], [2.793, 0.265, 14.93], [5.824, 3.213, 15.196], [0.46, 0.811, 15.69], [3.526, 3.76, 15.884], [4.517, 1.342, 16.265], [7.589, 4.281, 16.52], [2.245, 1.9, 16.922], [5.261, 4.862, 17.146], [6.259, 2.429, 17.591], [9.289, 5.372, 17.875], [3.93, 3.01, 18.283], [3.82, 0.433, 18.463], [7.99, 3.514, 18.919], [1.509, 0.935, 19.11], [5.711, 4.091, 19.527], [5.55, 1.52, 19.786], [3.368, 4.602, 20.223], [3.195, 2.036, 20.478], [7.413, 5.19, 20.881], [7.292, 2.602, 21.095], [1.905, 0.163, 21.522], [4.98, 3.1, 21.742], [6.002, 0.738, 22.16], [2.652, 3.705, 22.41]]}}], "run_times": ["structure search with the learned potential PET-MAD (116 atoms): 693 s on 16 vCPUs (AMD EPYC).", "r²SCAN relaxation in our DFT code (116 atoms): 161 s on 16 vCPUs (Intel Xeon).", "r²SCAN single point in our DFT code (116 atoms): 1,021 s on 16 vCPUs (Intel Xeon)."]}